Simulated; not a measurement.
{"formula": "SrCaSn2", "space_group": "Pmc2_1", "property": "Mössbauer parameters", "of": {"nucleus": "119Sn"}, "method": {"name": "r²SCAN", "program": "dft", "known_error": "In our tests its isomer shifts missed 27 measured ones by 0.12 mm/s on average, and its splittings were typically a quarter off, and too large for tin(II)."}, "notes": ["The parameters are for atoms at rest. Velocities are for the γ ray of 23.87 keV. The splitting has the sign of eQVzz, for the excited level's tabulated quadrupole moment Q of −132 mb (Stone, IAEA, INDC(NDS)-0833, 2021). A site's number counts its element's sites in the structure's order.", "The isomer shift is against CaSnO₃ or SnO₂, from the density at the nucleus by a straight line that is fitted to the measured shifts of 27 sites. How well it ranks similar crystals hasn't been tested.", "Spin–orbit coupling is left out, which can move the gradients at and beside Sn. In our tests it moved some heavy elements' by next to nothing, and Bi's in Bi₂Se₃ by over half."], "values": {"sites": {"Sn1": {"isomer_shift_mm_per_s": 1.97, "quadrupole_splitting_mm_per_s": 1.49, "Vzz_1e21_V_per_m2": -17.1, "asymmetry": 0.56, "Vzz_axis": "at 87° to its shortest bond (to Sn)"}, "Sn2": {"isomer_shift_mm_per_s": 1.96, "quadrupole_splitting_mm_per_s": 1.61, "Vzz_1e21_V_per_m2": -19.1, "asymmetry": 0.35, "Vzz_axis": "at 88° to its shortest bond (to Sn)"}}, "mean_isomer_shift_mm_per_s": 1.97}, "structure": {"cell": {"a": 4.449, "b": 6.368, "c": 9.236}, "sites": [["Sr", "2a", 0, 0.1281, 0], ["Ca", "2b", 0.5, 0.3716, 0.3599], ["Sn", "2a", 0, 0.3875, 0.6331], ["Sn", "2b", 0.5, 0.124, 0.726]], "relaxed_in": "r²SCAN", "starting_structure": "a calculated one from the Alexandria database"}, "ground_state": {"method": "r²SCAN", "program": "dft", "energy_above_hull_meV_per_atom": 31, "magnetic_order": "none"}, "notes_on_the_results": {"notes": ["By Löwdin's projections, Sn1's valence shell holds 1.39 s and 3.10 p electrons, of which the p orbital along the axis of Vzz holds 1.25 electrons, and the two across it 0.92 each on average; Sn2's valence shell holds 1.36 s and 3.07 p electrons, of which the p orbital along the axis of Vzz holds 1.24 electrons, and the two across it 0.91 each on average. These counts move charge from anions to cations, so they compare only between sites with like neighbours, and to about 0.03 electron. In our tests such counts followed large changes of a gradient, but not always those of about 10%. In a few test crystals an s electron was worth about +3.6 mm/s of shift, and a p electron −0.4."]}, "run_times": {"this_property": ["r²SCAN single point with electric field gradients, 2 runs (8 atoms): 19 s (700 k-points) and 31 s (1,540 k-points) on 16 vCPUs (AMD EPYC).", "r²SCAN single point (8 atoms, 336 k-points): 53 s on 4 vCPUs (AMD EPYC).", "Together these used 17 vCPU-minutes."]}}